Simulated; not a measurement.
{"formula": "KZnB3O6", "space_group": "P-1", "property": "shifts of the vibrations at Γ with pressure", "method": {"name": "harmonic modes at Γ, from force constants by perturbation theory in r²SCAN, in cells with 2% less and more volume, with the shape and atoms relaxed", "program": "The DFT code, with our own scripts for the modes and their slopes", "known_error": "In our tests on 14 insulators without moments, half of 62 measured slopes, all under 10 cm⁻¹ per GPa, were met within 0.4, and nine in ten within 1.1."}, "notes": ["A Grüneisen parameter is −d ln ν/d ln V, and a slope is that times the frequency over the bulk modulus, both at zero pressure and 0 K.", "In our tests, two codes' Grüneisen parameters differed by up to 0.15 for lines above 170 cm⁻¹, and mostly by up to 0.4 for those from 90 to 150, and none under 90 was compared. For a line near 90 cm⁻¹ that pressure softens fast, they were −5.9 and −4.4.", "Polar modes are taken at their transverse frequencies.", "The cell's angles change too, so the axes' changes needn't add up to the volume's.", "The remaining notes are on the crystal's structure and ground state.", "The gap in r²SCAN is typically 20 to 30% too narrow, by our tests."], "structure": {"cell": {"a": 6.737, "b": 6.927, "c": 7.058, "alpha": 63.16, "beta": 72.05, "gamma": 68.97}, "sites": [["K", "2i", 0.2413, 0.2049, 0.4212], ["Zn", "2i", 0.1733, 0.8522, 0.1284], ["B", "2i", 0.2033, 0.3165, 0.8331], ["B", "2i", 0.2555, 0.6805, 0.5662], ["B", "2i", 0.4039, 0.5055, 0.9057], ["O", "2i", 0.1292, 0.1389, 0.8815], ["O", "2i", 0.1761, 0.4931, 0.6342], ["O", "2i", 0.2198, 0.8513, 0.3798], ["O", "2i", 0.3032, 0.3276, 0.9675], ["O", "2i", 0.3585, 0.5832, 0.0841], ["O", "2i", 0.3617, 0.6862, 0.7013]], "relaxed_in": "r²SCAN", "starting_structure": "a measured one from the Crystallography Open Database"}, "values": {"highest_mode_slope_cm-1_per_GPa": 3.8, "highest_mode_gruneisen_parameter": 0.08, "least_gruneisen_parameter_of_modes_from_50_cm-1": null, "modes": [{"frequency_cm-1": 68, "symmetry": "Ag", "allowed_in": "Raman", "gruneisen_parameter": -0.3, "slope_cm-1_per_GPa": -0.7, "kinetic_energy_and_motion": "O 50%, Zn 23%, K 16%"}, {"frequency_cm-1": 86, "symmetry": "Ag", "allowed_in": "Raman", "gruneisen_parameter": 0.5, "slope_cm-1_per_GPa": 1.3, "kinetic_energy_and_motion": "O 37%, Zn 27%, K 26%"}, {"frequency_cm-1": 98, "symmetry": "Au", "allowed_in": "infrared", "gruneisen_parameter": 0.9, "slope_cm-1_per_GPa": 2.8, "kinetic_energy_and_motion": "K 67%, Zn 17%"}, {"frequency_cm-1": 112, "symmetry": "Ag", "allowed_in": "Raman", "gruneisen_parameter": 0.6, "slope_cm-1_per_GPa": 2.0, "kinetic_energy_and_motion": "K 43%, Zn 28%, O 28%"}, {"frequency_cm-1": 119, "symmetry": "Au", "allowed_in": "infrared", "gruneisen_parameter": 1.0, "slope_cm-1_per_GPa": 3.5, "kinetic_energy_and_motion": "O 67%, K 23%; bends B₆O₁₂ groups"}, {"frequency_cm-1": 122, "symmetry": "Ag", "allowed_in": "Raman", "gruneisen_parameter": null, "slope_cm-1_per_GPa": null, "kinetic_energy_and_motion": "O 66%, K 27%; bends B₆O₁₂ groups"}, {"frequency_cm-1": 129, "symmetry": "Ag", "allowed_in": "Raman", "gruneisen_parameter": 1.9, "slope_cm-1_per_GPa": 7.7, "kinetic_energy_and_motion": "K 68%, O 24%"}, {"frequency_cm-1": 137, "symmetry": "Au", "allowed_in": "infrared", "gruneisen_parameter": 1.9, "slope_cm-1_per_GPa": 8.3, "kinetic_energy_and_motion": "K 58%, O 27%"}, {"frequency_cm-1": 141, "symmetry": "Ag", "allowed_in": "Raman", "gruneisen_parameter": 2.2, "slope_cm-1_per_GPa": 9.5, "kinetic_energy_and_motion": "O 50%, K 36%"}, {"frequency_cm-1": 148, "symmetry": "Au", "allowed_in": "infrared", "gruneisen_parameter": -0.2, "slope_cm-1_per_GPa": -0.9, "kinetic_energy_and_motion": "K 34%, O 32%, Zn 29%"}, {"frequency_cm-1": 151, "symmetry": "Ag", "allowed_in": "Raman", "gruneisen_parameter": 1.9, "slope_cm-1_per_GPa": 8.9, "kinetic_energy_and_motion": "K 62%, O 24%"}, {"frequency_cm-1": 156, "symmetry": "Au", "allowed_in": "infrared", "gruneisen_parameter": 0.4, "slope_cm-1_per_GPa": 2.1, "kinetic_energy_and_motion": "O 68%; bends B₆O₁₂ groups"}, {"frequency_cm-1": 167, "symmetry": "Ag", "allowed_in": "Raman", "gruneisen_parameter": 0.4, "slope_cm-1_per_GPa": 2.0, "kinetic_energy_and_motion": "O 57%, Zn 36%"}, {"frequency_cm-1": 168, "symmetry": "Au", "allowed_in": "infrared", "gruneisen_parameter": 1.8, "slope_cm-1_per_GPa": 9.4, "kinetic_energy_and_motion": "K 48%, O 42%"}, {"frequency_cm-1": 184, "symmetry": "Ag", "allowed_in": "Raman", "gruneisen_parameter": 0.06, "slope_cm-1_per_GPa": 0.3, "kinetic_energy_and_motion": "O 48%, Zn 40%"}, {"frequency_cm-1": 198, "symmetry": "Ag", "allowed_in": "Raman", "gruneisen_parameter": 1.34, "slope_cm-1_per_GPa": 8.2, "kinetic_energy_and_motion": "O 48%, Zn 28%"}, {"frequency_cm-1": 214, "symmetry": "Ag", "allowed_in": "Raman", "gruneisen_parameter": 1.11, "slope_cm-1_per_GPa": 7.3, "kinetic_energy_and_motion": "O 86%; bends B₆O₁₂ groups"}, {"frequency_cm-1": 215, "symmetry": "Au", "allowed_in": "infrared", "gruneisen_parameter": 0.73, "slope_cm-1_per_GPa": 4.8, "kinetic_energy_and_motion": "O 56%, Zn 36%"}, {"frequency_cm-1": 230, "symmetry": "Au", "allowed_in": "infrared", "gruneisen_parameter": 0.34, "slope_cm-1_per_GPa": 2.4, "kinetic_energy_and_motion": "O 45%, Zn 44%"}, {"frequency_cm-1": 245, "symmetry": "Au", "allowed_in": "infrared", "gruneisen_parameter": 0.9, "slope_cm-1_per_GPa": 6.8, "kinetic_energy_and_motion": "O 75%, Zn 16%; bends B₆O₁₂ groups"}, {"frequency_cm-1": 253, "symmetry": "Ag", "allowed_in": "Raman", "gruneisen_parameter": 0.8, "slope_cm-1_per_GPa": 6.3, "kinetic_energy_and_motion": "Zn 64%, O 30%"}, {"frequency_cm-1": 261, "symmetry": "Au", "allowed_in": "infrared", "gruneisen_parameter": 0.24, "slope_cm-1_per_GPa": 2.0, "kinetic_energy_and_motion": "O 67%, Zn 23%; bends B₆O₁₂ groups"}, {"frequency_cm-1": 293, "symmetry": "Au", "allowed_in": "infrared", "gruneisen_parameter": 0.75, "slope_cm-1_per_GPa": 6.8, "kinetic_energy_and_motion": "O 86%; bends B₆O₁₂ groups"}, {"frequency_cm-1": 299, "symmetry": "Ag", "allowed_in": "Raman", "gruneisen_parameter": 0.32, "slope_cm-1_per_GPa": 2.9, "kinetic_energy_and_motion": "O 78%, B 18%; bends B₆O₁₂ groups"}, {"frequency_cm-1": 377, "symmetry": "Ag", "allowed_in": "Raman", "gruneisen_parameter": 0.33, "slope_cm-1_per_GPa": 3.9, "kinetic_energy_and_motion": "O 77%, B 16%; bends B₆O₁₂ groups"}, {"frequency_cm-1": 432, "symmetry": "Ag", "allowed_in": "Raman", "gruneisen_parameter": 0.96, "slope_cm-1_per_GPa": 12.8, "kinetic_energy_and_motion": "O 96%; bends B₆O₁₂ groups"}, {"frequency_cm-1": 444, "symmetry": "Au", "allowed_in": "infrared", "gruneisen_parameter": 0.09, "slope_cm-1_per_GPa": 1.2, "kinetic_energy_and_motion": "O 86%; bends B₆O₁₂ groups"}, {"frequency_cm-1": 455, "symmetry": "Au", "allowed_in": "infrared", "gruneisen_parameter": 0.34, "slope_cm-1_per_GPa": 4.8, "kinetic_energy_and_motion": "O 92%; bends B₆O₁₂ groups"}, {"frequency_cm-1": 462, "symmetry": "Ag", "allowed_in": "Raman", "gruneisen_parameter": 0.33, "slope_cm-1_per_GPa": 4.7, "kinetic_energy_and_motion": "O 90%; bends B₆O₁₂ groups"}, {"frequency_cm-1": 473, "symmetry": "Au", "allowed_in": "infrared", "gruneisen_parameter": 0.04, "slope_cm-1_per_GPa": 0.6, "kinetic_energy_and_motion": "O 82%, B 17%; bends B₆O₁₂ groups"}, {"frequency_cm-1": 518, "symmetry": "Au", "allowed_in": "infrared", "gruneisen_parameter": 0.5, "slope_cm-1_per_GPa": 8.0, "kinetic_energy_and_motion": "O 82%; bends B₆O₁₂ groups"}, {"frequency_cm-1": 533, "symmetry": "Ag", "allowed_in": "Raman", "gruneisen_parameter": 0.25, "slope_cm-1_per_GPa": 4.1, "kinetic_energy_and_motion": "O 74%, B 19%; bends B₆O₁₂ groups"}, {"frequency_cm-1": 545, "symmetry": "Au", "allowed_in": "infrared", "gruneisen_parameter": 0.57, "slope_cm-1_per_GPa": 9.6, "kinetic_energy_and_motion": "O 78%, B 15%; bends B₆O₁₂ groups"}, {"frequency_cm-1": 587, "symmetry": "Ag", "allowed_in": "Raman", "gruneisen_parameter": 0.16, "slope_cm-1_per_GPa": 2.9, "kinetic_energy_and_motion": "O 73%, B 25%; bends B₆O₁₂ groups"}, {"frequency_cm-1": 617, "symmetry": "Ag", "allowed_in": "Raman", "gruneisen_parameter": -0.04, "slope_cm-1_per_GPa": -0.7, "kinetic_energy_and_motion": "O 89%; bends B₆O₁₂ groups"}, {"frequency_cm-1": 625, "symmetry": "Ag", "allowed_in": "Raman", "gruneisen_parameter": 0.27, "slope_cm-1_per_GPa": 5.3, "kinetic_energy_and_motion": "O 71%, B 27%; bends B₆O₁₂ groups"}, {"frequency_cm-1": 629, "symmetry": "Au", "allowed_in": "infrared", "gruneisen_parameter": 0.14, "slope_cm-1_per_GPa": 2.7, "kinetic_energy_and_motion": "O 77%, B 22%; bends B₆O₁₂ groups"}, {"frequency_cm-1": 674, "symmetry": "Ag", "allowed_in": "Raman", "gruneisen_parameter": 0.26, "slope_cm-1_per_GPa": 5.4, "kinetic_energy_and_motion": "B 83%, O 17%; stretches B–O antisymmetrically"}, {"frequency_cm-1": 674, "symmetry": "Au", "allowed_in": "infrared", "gruneisen_parameter": 0.32, "slope_cm-1_per_GPa": 6.6, "kinetic_energy_and_motion": "O 72%, B 28%; bends B₆O₁₂ groups"}, {"frequency_cm-1": 687, "symmetry": "Au", "allowed_in": "infrared", "gruneisen_parameter": -0.02, "slope_cm-1_per_GPa": -0.4, "kinetic_energy_and_motion": "B 83%, O 17%; bends B₆O₁₂ groups"}, {"frequency_cm-1": 692, "symmetry": "Ag", "allowed_in": "Raman", "gruneisen_parameter": -0.12, "slope_cm-1_per_GPa": -2.5, "kinetic_energy_and_motion": "B 84%, O 16%; bends B₆O₁₂ groups"}, {"frequency_cm-1": 709, "symmetry": "Au", "allowed_in": "infrared", "gruneisen_parameter": -0.12, "slope_cm-1_per_GPa": -2.7, "kinetic_energy_and_motion": "B 71%, O 29%; bends B₆O₁₂ groups"}, {"frequency_cm-1": 741, "symmetry": "Ag", "allowed_in": "Raman", "gruneisen_parameter": 0.01, "slope_cm-1_per_GPa": 0.1, "kinetic_energy_and_motion": "B 70%, O 30%; bends B₆O₁₂ groups"}, {"frequency_cm-1": 761, "symmetry": "Au", "allowed_in": "infrared", "gruneisen_parameter": 0.1, "slope_cm-1_per_GPa": 2.4, "kinetic_energy_and_motion": "O 97%"}, {"frequency_cm-1": 767, "symmetry": "Ag", "allowed_in": "Raman", "gruneisen_parameter": 0.11, "slope_cm-1_per_GPa": 2.6, "kinetic_energy_and_motion": "O 96%; bends B₆O₁₂ groups"}, {"frequency_cm-1": 853, "symmetry": "Ag", "allowed_in": "Raman", "gruneisen_parameter": 0.08, "slope_cm-1_per_GPa": 2.0, "kinetic_energy_and_motion": "O 79%, B 20%; stretches B–O"}, {"frequency_cm-1": 865, "symmetry": "Au", "allowed_in": "infrared", "gruneisen_parameter": 0.1, "slope_cm-1_per_GPa": 2.7, "kinetic_energy_and_motion": "O 58%, B 42%; stretches B–O"}, {"frequency_cm-1": 932, "symmetry": "Ag", "allowed_in": "Raman", "gruneisen_parameter": 0.16, "slope_cm-1_per_GPa": 4.6, "kinetic_energy_and_motion": "O 91%; stretches B–O"}, {"frequency_cm-1": 956, "symmetry": "Ag", "allowed_in": "Raman", "gruneisen_parameter": 0.16, "slope_cm-1_per_GPa": 4.6, "kinetic_energy_and_motion": "O 62%, B 38%; stretches B–O"}, {"frequency_cm-1": 977, "symmetry": "Au", "allowed_in": "infrared", "gruneisen_parameter": 0.11, "slope_cm-1_per_GPa": 3.5, "kinetic_energy_and_motion": "O 65%, B 34%; stretches B–O"}, {"frequency_cm-1": 990, "symmetry": "Au", "allowed_in": "infrared", "gruneisen_parameter": 0.0, "slope_cm-1_per_GPa": -0.1, "kinetic_energy_and_motion": "O 58%, B 42%; stretches B–O"}, {"frequency_cm-1": 1017, "symmetry": "Au", "allowed_in": "infrared", "gruneisen_parameter": 0.36, "slope_cm-1_per_GPa": 11.2, "kinetic_energy_and_motion": "B 70%, O 29%; stretches B–O"}, {"frequency_cm-1": 1089, "symmetry": "Ag", "allowed_in": "Raman", "gruneisen_parameter": 0.13, "slope_cm-1_per_GPa": 4.2, "kinetic_energy_and_motion": "O 71%, B 29%; stretches B–O antisymmetrically"}, {"frequency_cm-1": 1099, "symmetry": "Au", "allowed_in": "infrared", "gruneisen_parameter": 0.16, "slope_cm-1_per_GPa": 5.5, "kinetic_energy_and_motion": "O 61%, B 39%; stretches B–O antisymmetrically"}, {"frequency_cm-1": 1139, "symmetry": "Ag", "allowed_in": "Raman", "gruneisen_parameter": 0.21, "slope_cm-1_per_GPa": 7.5, "kinetic_energy_and_motion": "B 82%, O 18%; stretches B–O"}, {"frequency_cm-1": 1223, "symmetry": "Ag", "allowed_in": "Raman", "gruneisen_parameter": 0.16, "slope_cm-1_per_GPa": 6.0, "kinetic_energy_and_motion": "B 63%, O 36%; stretches B–O antisymmetrically"}, {"frequency_cm-1": 1230, "symmetry": "Au", "allowed_in": "infrared", "gruneisen_parameter": 0.19, "slope_cm-1_per_GPa": 7.3, "kinetic_energy_and_motion": "B 64%, O 36%; stretches B–O antisymmetrically"}, {"frequency_cm-1": 1315, "symmetry": "Au", "allowed_in": "infrared", "gruneisen_parameter": 0.11, "slope_cm-1_per_GPa": 4.6, "kinetic_energy_and_motion": "B 71%, O 29%; stretches B–O"}, {"frequency_cm-1": 1331, "symmetry": "Ag", "allowed_in": "Raman", "gruneisen_parameter": 0.1, "slope_cm-1_per_GPa": 4.1, "kinetic_energy_and_motion": "B 67%, O 33%; stretches B–O"}, {"frequency_cm-1": 1382, "symmetry": "Au", "allowed_in": "infrared", "gruneisen_parameter": 0.09, "slope_cm-1_per_GPa": 3.9, "kinetic_energy_and_motion": "B 74%, O 26%; stretches B–O"}, {"frequency_cm-1": 1393, "symmetry": "Ag", "allowed_in": "Raman", "gruneisen_parameter": 0.11, "slope_cm-1_per_GPa": 4.7, "kinetic_energy_and_motion": "B 72%, O 28%; stretches B–O"}, {"frequency_cm-1": 1457, "symmetry": "Au", "allowed_in": "infrared", "gruneisen_parameter": 0.11, "slope_cm-1_per_GPa": 5.1, "kinetic_energy_and_motion": "B 74%, O 26%; stretches B–O"}, {"frequency_cm-1": 1471, "symmetry": "Ag", "allowed_in": "Raman", "gruneisen_parameter": 0.08, "slope_cm-1_per_GPa": 3.8, "kinetic_energy_and_motion": "B 74%, O 26%; stretches B–O"}], "bulk_modulus_GPa": 32, "percent_change_of_axes_for_1_percent_of_volume": {"a": 0.7, "b": -0.08, "c": 0.04}}, "ground_state": {"method": "r²SCAN", "program": "dft", "energy_above_hull_meV_per_atom": 6, "magnetic_order": "none"}, "notes_on_the_results": {"notes": ["The line at 122 cm⁻¹ moves too unevenly on the two sides to have a single slope. Squeezing and stretching give Grüneisen parameters of 2.27 and 0.37. Any other figure for such a line is the mean of the two sides', and counts as no value.", "A separate calculation of its harmonic spectrum, by frozen waves, found no imaginary mode at its own wavevectors."]}, "run_times": {"this_property": ["r²SCAN relaxation in a fixed cell, 11 runs (22 atoms, 150 k-points): from 20 s (1 step) to 53 s (6 steps) on 16 vCPUs (AMD EPYC), summing to 6.6 min.", "r²SCAN DFPT Γ-point phonons with their ground state, 3 runs (22 atoms, 48 k-points): 47 to 49 s each on 16 vCPUs (Intel Xeon), summing to 2.4 min.", "Together these used 2.4 vCPU-hours."]}}